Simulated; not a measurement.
{"formula": "Ni5Ga3Sn2", "space_group": "Cmcm", "property": "optical response and colour of a metal", "method": {"name": "r²SCAN", "program": "dft", "known_error": "In our tests on 21 metals, its reflectance near 633 nm missed the measured one by 4 percentage points in the median, but by 19 to 28 in copper, TiN and AuAl₂, and in an earlier test by 38 in VN."}, "notes": ["The spectrum is that of independent particles, without local fields or spin–orbit coupling. The free electrons' damping isn't calculated, but taken as 0.1 eV. The transitions between bands are smeared by 0.1 eV, and their lifetimes, which would smooth peaks and dips, are left out.", "A reflectance is a flat surface's at normal incidence, and the colour is that of its mirror reflection in daylight. They and ε are means over polarisations. The film is free-standing and has that mean ε, and the sunlight is AM1.5G. The sphere is far smaller than the wavelength, and a value for a range is a mean over photon energy.", "The lowest plasmon is taken as the first energy at which ε₁ rises through zero with an ε₂ under 2, or under 5 if that zero is sharp. The strongest peak of energy loss can lie far higher. Over 8 eV ε₁ often grazes zero, so the plasmon can be many eV wide, and another zero could have counted. Its energy hasn't been tested against measurement."], "structure": {"cell": {"a": 4.077, "b": 12.188, "c": 11.346}, "sites": [["Ni", "4c", 0, 0.3377, 0.25], ["Ni", "8f", 0, 0.1585, 0.1224], ["Ni", "8f", 0, 0.4813, 0.6196], ["Ga", "4a", 0, 0, 0], ["Ga", "8f", 0, 0.3313, 0.0249], ["Sn", "4c", 0, 0.7064, 0.25], ["Sn", "4c", 0, 0.9662, 0.25]], "relaxed_in": "r²SCAN", "starting_structure": "a calculated one from the Materials Project"}, "values": {"unscreened_plasma_energy_of_free_electrons_eV": 4.62, "least_unscreened_plasma_energy_over_polarisations_eV": 3.8, "polarisation_of_plasmon_and_onset": "along a", "lowest_plasmon_eV": 16.07, "interband_onset_eV": null, "reflectance_percent": {"450 nm": 43, "550 nm": 45, "633 nm": 47, "650 nm": 48}, "permittivity_at_633_nm": {"ε1": 0.92, "ε2": 14}, "interband_ε2": {"0.5 eV": 68, "0.75 eV": 44, "1 eV": 25, "1.25 eV": 16, "1.5 eV": 14, "2 eV": 13, "3 eV": 11, "5 eV": 12}, "colour_CIELAB": {"L*": 73, "a*": 0, "b*": 3, "C*": 3}, "sunlight_absorbed_by_an_opaque_piece_percent": 43, "daylight_through_a_10_nm_film_percent": 32, "width_of_hyperbolic_range_eV": 0.0, "absorption_of_a_small_sphere_in_water_um2_per_um3": {"400 to 700 nm": 18, "700 to 1350 nm": 7.3}, "mean_interband_ε2_from_800_to_2500_nm": 30}, "ground_state": {"method": "r²SCAN", "program": "dft", "energy_above_hull_meV_per_atom": 25, "magnetic_order": "none"}, "notes_on_the_results": {"notes": ["The free electrons' plasma energy is 4.62 eV (5.9 along a, 3.9 along b and 3.8 along c). The plasmon is given for light polarised along a, where the crystal conducts best. That polarisation's ε₁ first rises through zero at 2.20 eV, but with an ε₂ of 13 that is too damped to count as a plasmon. The lowest zero that is sharp, or has little loss, is the plasmon at 16.07 eV.", "Up to 8 eV, the mean ε₂ of the transitions between bands has a local peak of 15 at 4.4 eV. For light polarised along a, the ε₂ of the transitions between bands is already over 1 at 0.3 eV, the lowest energy that is looked at, so no onset is given. A clear window, in which it stays under 1 just above the plasmon, is looked for only where the plasmon lies under 5 eV.", "At 633 nm, by axis, ε is −1.5 + 13i along a, 4.8 + 16i along b and −0.50 + 12i along c. Depending on the polarisation, it reflects 49% along a, 46% along b and 46% along c, a contrast of 3 points.", "The absorption of a small sphere of it in water has no strong, clear peak between 0.5 and 5 eV, but rises to 43 μm² per μm³ by 5 eV. The sphere's plasmon needs ε₁ near −3.5 and a small ε₂.", "From 1.33 eV to 2.19 eV, ε₁ is negative for one polarisation and positive for another, and that is the widest of several such stretches. But to count as hyperbolic it has to be larger in size than ε₂ in both, and no such range is 0.05 eV wide. Within that stretch it comes nearest at 1.75 eV, where ε is −4.3 + 13i along a, 5.1 + 16i along b and −3.7 + 13i along c."]}, "run_times": {"this_property": ["r²SCAN single point with independent-particle optics (20 atoms, 216 k-points, 137 empty bands): 53 min on 16 vCPUs (AMD EPYC)."]}}